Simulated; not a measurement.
{"series": "added Br (5/4 for each (1×1) cell), on bare (100) faces of the class: group IV", "what_changes": "the material, and with it the slab's cell and thickness", "about": "These values are gathered from the members' own records, and the series may have further members that aren't given here. A pair of members is compared in the methods that have both. The methods disagree on it if two put it in opposite orders, each by more than any stated margin, and it's otherwise too close to tell if one is within that margin. Signs are counted likewise. A percentage is null where the mean size is within the margin. Agreement between methods doesn't show that they're right.", "quantities": [{"quantity": "the mean energy of 1/2 Br₂(g) → Br(surface), in eV", "methods_and_checks": ["r²SCAN+rVV10, on the lowest structures that a search on learned potentials and DFT's relaxations found. A mean or a change counts from the starting surface. RPBE, rev-vdW-DF2 and HSE06 are single points on the r²SCAN+rVV10 structures and lattice, and of those only rev-vdW-DF2 has dispersion. The cell keeps the untreated lattice, so a modified layer can be strained. Energies have no zero-point, thermal or spin–orbit terms, and none is a barrier. Against measurements, r²SCAN+rVV10 overbound atoms on metals by a mean 12% of their bonds (28% for halogens), where RPBE erred by 5%, and its shifts of levels were off by 38%. Both missed our marks. No binding energy was checked on a semiconductor."], "members": [{"member": "bare Ge(100), with buckled dimers (p(2×2)), at 7.8 per nm²", "note": "Back bonds broken in the cell: 3. Added atoms that lie beneath a neighbour: 0. Atoms other than H, N, O, S and halogens that lie over 1.2 Å from the starting places that they best match: 2 Ge (up to 2.8 Å; 1 lifted by over 1.5 Å, and at most 2.4). New bonds among the surface's own atoms: 2 Ge–Ge.", "r²SCAN+rVV10": -1.69, "RPBE": -1.15, "rev-vdW-DF2": -1.48, "HSE06": -1.44}, {"member": "bare Si(100), with buckled dimers (p(2×2)), at 8.5 per nm²", "note": "Back bonds broken in the cell: 3. Added atoms that lie beneath a neighbour: 0. Atoms other than H, N, O, S and halogens that lie over 1.2 Å from the starting places that they best match: 2 Si (up to 2.7 Å; 1 lifted by over 1.5 Å, and at most 2.3). New bonds among the surface's own atoms: 2 Si–Si.", "r²SCAN+rVV10": -2.04, "RPBE": -1.48, "rev-vdW-DF2": -1.86, "HSE06": -1.8}, {"member": "bare Si₀.₅Ge₀.₅(100), with buckled dimers (p(2×2)), at 8.2 per nm²", "note": "Back bonds broken in the cell: 10. Added atoms that lie beneath a neighbour: 0. Atoms other than H, N, O, S and halogens that lie over 1.2 Å from the starting places that they best match: 2 Ge (up to 4.1 Å) and 2 Si (up to 3.0 Å; 1 lifted by over 1.5 Å, and at most 2.9). New bonds among the surface's own atoms: 4 Ge–Ge, 2 Si–Si and 2 Ge–Si.", "r²SCAN+rVV10": -1.92, "RPBE": -1.35, "rev-vdW-DF2": -1.71, "HSE06": -1.67}], "agreement": {"margin": 0.03, "all methods": {"on_each_member's_sign": {"agree": 3, "disagree": 0}, "on_each_pair's_order": {"agree": 3, "disagree": 0}}, "RPBE against r²SCAN+rVV10": {"on_each_member's_sign": {"agree": 3, "disagree": 0}, "on_each_pair's_order": {"agree": 3, "disagree": 0}, "mean_difference": 0.557, "mean_absolute_difference_as_percent_of_the_mean_size": 29.6, "mean_absolute_difference_in_changes_between_members_as_percent_of_their_mean_size": 8.6}, "rev-vdW-DF2 against r²SCAN+rVV10": {"on_each_member's_sign": {"agree": 3, "disagree": 0}, "on_each_pair's_order": {"agree": 3, "disagree": 0}, "mean_difference": 0.2, "mean_absolute_difference_as_percent_of_the_mean_size": 10.6, "mean_absolute_difference_in_changes_between_members_as_percent_of_their_mean_size": 8.6}, "HSE06 against r²SCAN+rVV10": {"on_each_member's_sign": {"agree": 3, "disagree": 0}, "on_each_pair's_order": {"agree": 3, "disagree": 0}, "mean_difference": 0.247, "mean_absolute_difference_as_percent_of_the_mean_size": 13.1, "mean_absolute_difference_in_changes_between_members_as_percent_of_their_mean_size": 2.9}}}, {"quantity": "the rise of the vacuum level over the slab's inside, in eV", "methods_and_checks": ["r²SCAN+rVV10, on the lowest structures that a search on learned potentials and DFT's relaxations found. A mean or a change counts from the starting surface. RPBE, rev-vdW-DF2 and HSE06 are single points on the r²SCAN+rVV10 structures and lattice, and of those only rev-vdW-DF2 has dispersion. The cell keeps the untreated lattice, so a modified layer can be strained. Energies have no zero-point, thermal or spin–orbit terms, and none is a barrier. Against measurements, r²SCAN+rVV10 overbound atoms on metals by a mean 12% of their bonds (28% for halogens), where RPBE erred by 5%, and its shifts of levels were off by 38%. Both missed our marks. No binding energy was checked on a semiconductor. A rebuilt layer's shift of levels depends on the structure that its search ended in, which all the methods share. In 76 such layers a second search moved it by a mean 22% (0.24 eV) in r²SCAN+rVV10, and by up to 2 eV, with a change of sign. It moved 78 plain overlayers' shifts by a mean 4%, and seven of those by 0.05 to 0.5 eV."], "members": [{"member": "bare Ge(100), with buckled dimers (p(2×2)), at 7.8 per nm²", "r²SCAN+rVV10": 1.1, "RPBE": 1.12, "rev-vdW-DF2": 1.13, "HSE06": 1.21}, {"member": "bare Si(100), with buckled dimers (p(2×2)), at 8.5 per nm²", "r²SCAN+rVV10": 0.46, "RPBE": 0.44, "rev-vdW-DF2": 0.48, "HSE06": 0.55}, {"member": "bare Si₀.₅Ge₀.₅(100), with buckled dimers (p(2×2)), at 8.2 per nm²", "r²SCAN+rVV10": 0.59, "RPBE": 0.61, "rev-vdW-DF2": 0.63, "HSE06": 0.71}], "agreement": {"margin": 0.03, "all methods": {"on_each_member's_sign": {"agree": 3, "disagree": 0}, "on_each_pair's_order": {"agree": 3, "disagree": 0}}, "RPBE against r²SCAN+rVV10": {"on_each_member's_sign": {"agree": 3, "disagree": 0}, "on_each_pair's_order": {"agree": 3, "disagree": 0}, "mean_difference": 0.00667, "mean_absolute_difference_as_percent_of_the_mean_size": 2.8, "mean_absolute_difference_in_changes_between_members_as_percent_of_their_mean_size": 6.3}, "rev-vdW-DF2 against r²SCAN+rVV10": {"on_each_member's_sign": {"agree": 3, "disagree": 0}, "on_each_pair's_order": {"agree": 3, "disagree": 0}, "mean_difference": 0.03, "mean_absolute_difference_as_percent_of_the_mean_size": 4.2, "mean_absolute_difference_in_changes_between_members_as_percent_of_their_mean_size": 3.1}, "HSE06 against r²SCAN+rVV10": {"on_each_member's_sign": {"agree": 3, "disagree": 0}, "on_each_pair's_order": {"agree": 3, "disagree": 0}, "mean_difference": 0.107, "mean_absolute_difference_as_percent_of_the_mean_size": 14.9, "mean_absolute_difference_in_changes_between_members_as_percent_of_their_mean_size": 4.7}}}]}